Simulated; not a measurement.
{"formula": "ZrPtZn5", "space_group": "P4/mmm", "property": "surface energy and work function", "of": {"face": "(1 1 2)", "termination": "2 Zn, with ZrPtZn at 0.15 Å beneath it as cut"}, "method": {"name": "r²SCAN on a slab", "program": "dft", "known_error": "In our r²SCAN tests, work functions were 0.2 eV too low on average and up to 0.7 (37 faces of 16 crystals), and five elements' mean surface energies within 21% of measurement; compounds' are untested."}, "notes": ["The surface stress is rough: in our test on one face of a metal, it went from 0.8 to 1.9 N/m with the mesh and the thickness.", "The cut breaks 18.8 Zn–Zn (2.72 to 3.04 Å), 11.3 Zr–Zn (2.80 to 3.04 Å), 7.5 Pt–Zn (2.54 Å) and 3.8 Zr–Pt (3.16 Å) bonds per nm², for the two new faces together.", "The slab is bare and stoichiometric. A learned potential (PET-OMat) chose its cut and starting positions, from which r²SCAN relaxed it. A reconstruction may have been missed, and no other thickness was tried.", "The values leave out spin–orbit coupling."], "values": {"surface_energy_J_per_m2": 1.42, "work_function_eV": 4.08, "tensile_surface_stress_averaged_over_directions_N_per_m": 0.4, "outer_atoms_move_out_from_slab_middle_A": {"Zn": 0.0}}, "structure": {"cell": {"a": 4.293, "c": 6.323}, "sites": [["Zr", "1a", 0, 0, 0], ["Pt", "1b", 0, 0, 0.5], ["Zn", "1c", 0.5, 0.5, 0], ["Zn", "4i", 0, 0.5, 0.285]], "relaxed_in": "r²SCAN", "starting_structure": "a calculated one from the Alexandria database", "slab": {"atoms": 35, "thickness_A": 10.9, "surface_cell": {"a": 6.07, "b": 8.77, "gamma": 90.0}}}, "ground_state": {"method": "r²SCAN", "program": "dft", "energy_above_hull_meV_per_atom": 25, "magnetic_order": "none"}, "run_times": {"this_property": ["The learned potential PET-OMat, first guess at the structure, which DFT may not use (7 atoms): 8 s on 4 vCPUs (AMD EPYC).", "The learned potential PET-OMat, screening and relaxations of candidate slabs, 3 runs (at most 112 atoms): from 56 s (1 face) to 6.1 min (13 faces) on 16 vCPUs, summing to 8.6 min.", "r²SCAN relaxation in a fixed cell, 4 runs (cell with vacuum): from 24 s (21 atoms, 81 k-points, 4 steps) to 4.0 min (56 atoms, 30 k-points, 5 steps) on 16 vCPUs, summing to 6.6 min.", "r²SCAN relaxation in a fixed cell (28 atoms, 54 k-points, cell with vacuum, 4 steps): 84 s on 4 vCPUs (AMD EPYC 9R45).", "r²SCAN single point, 6 runs: from 15 s (7 atoms, 1,859 k-points) to 2.7 min (28 atoms, 117 k-points, cell with vacuum) on 4 vCPUs, summing to 8.1 min.", "r²SCAN single point, 4 runs: from 19 s (21 atoms, 169 k-points, cell with vacuum) to 2.0 min (56 atoms, 63 k-points, cell with vacuum) on 16 vCPUs, summing to 3.4 min.", "Together these used 5.6 vCPU-hours.", "These runs were for 5 cuts of its faces together."]}}